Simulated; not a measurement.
{"series": "Knocking atoms off Si₀.₅Ge₀.₅(100)-(2×1), with one H on each dimer atom, then modified (added O: 1 in the cell, or 0.8 per nm²), along the normal", "what_changes": "the kicked atoms", "about": "These values are gathered from the members' own records, and the series may have further members that aren't given here. A pair of members is compared in the methods that have both. The methods disagree on it if two put it in opposite orders, each by more than any stated margin, and it's otherwise too close to tell if one is within that margin. Signs are counted likewise. A percentage is null where the mean size is within the margin. Agreement between methods doesn't show that they're right.", "quantities": [{"quantity": "the least kick that takes it off, in eV", "methods_and_checks": ["Molecular dynamics in r²SCAN in VASP, on few k-points, with each threshold found to within 3%. Where surfaces are compared, each has one site, chosen for its few bonds to the host, and beside a foreign atom if any is. It needn't be the easiest site. A group's atoms all get the same velocity, and the threshold for a recoil of just one of them could be quite different. A sample was searched again in other functionals. Three thresholds in r²SCAN were checked against electron-beam damage. A threshold's largest part is the energy to free an atom, which was checked by 24 elements' cohesive energies, without zero-point or spin–orbit terms. In r²SCAN those are a mean of 0.36 eV (6%) off, and the differences between elements 0.51 eV (25%), of which 94% have the right sign. The three thresholds meet the marks that were set beforehand, and those differences miss theirs, of 20%. Neither check has a surface of this sort, so it's unchecked."], "members": [{"member": "O from atom 80, with 2 bonds to Si", "note": "OH leaves.", "r²SCAN": 12.3}, {"member": "SiH from atom 70, with 3 bonds to Ge, O and Si", "r²SCAN": 11.5}, {"member": "SiHO from atom 70, with 3 bonds to Ge and Si", "r²SCAN": 10.3}, {"member": "SiO from atom 62, with 4 bonds to Ge and Si", "note": "It probably has to squeeze past another atom. Its own record lists doubts.", "r²SCAN": 10.2}]}, {"quantity": "the frozen removal energy, in eV", "methods_and_checks": ["In VASP, on few k-points. The energy to take the kicked atoms far away with every atom frozen, theirs and the slab's, as single points on the r²SCAN structure. The slab and the free atoms are each neutral, and each the lowest that a few starting spins led to. The other methods start from r²SCAN's electronic states, and only rVV10 has long-range dispersion. Nothing relaxes, so it's more than a desorption energy. It can't be measured."], "members": [{"member": "O from atom 80, with 2 bonds to Si", "r²SCAN": 7.55, "r²SCAN+rVV10": 7.61, "PBEsol": 7.92, "RPBE": 7.02, "HSE06": 7.36}, {"member": "SiH from atom 70, with 3 bonds to Ge, O and Si", "r²SCAN": 8.25, "r²SCAN+rVV10": 8.4, "PBEsol": 8.11, "RPBE": 7.12, "HSE06": 8.44}, {"member": "SiHO from atom 70, with 3 bonds to Ge and Si", "r²SCAN": 7.35, "r²SCAN+rVV10": 7.55, "PBEsol": 7.24, "RPBE": 6.24, "HSE06": 7.53}, {"member": "SiO from atom 62, with 4 bonds to Ge and Si", "note": "Its own record lists doubts.", "r²SCAN": 7.38, "r²SCAN+rVV10": 7.6, "PBEsol": 7.1, "RPBE": 5.9, "HSE06": 7.63}], "agreement": {"margin": 0.1, "all methods": {"on_each_member's_sign": {"agree": 4, "disagree": 0}, "on_each_pair's_order": {"agree": 2, "disagree": 2, "too_close_to_tell": 2}}, "r²SCAN+rVV10 against r²SCAN": {"on_each_member's_sign": {"agree": 4, "disagree": 0}, "on_each_pair's_order": {"agree": 3, "disagree": 0, "too_close_to_tell": 3}, "mean_difference": 0.158, "mean_absolute_difference_as_percent_of_the_mean_size": 2.1, "mean_absolute_difference_in_changes_between_members_as_percent_of_their_mean_size": 18.5}, "PBEsol against r²SCAN": {"on_each_member's_sign": {"agree": 4, "disagree": 0}, "on_each_pair's_order": {"agree": 5, "disagree": 0, "too_close_to_tell": 1}, "mean_difference": -0.04, "mean_absolute_difference_as_percent_of_the_mean_size": 2.9, "mean_absolute_difference_in_changes_between_members_as_percent_of_their_mean_size": 69.0}, "RPBE against r²SCAN": {"on_each_member's_sign": {"agree": 4, "disagree": 0}, "on_each_pair's_order": {"agree": 4, "disagree": 0, "too_close_to_tell": 2}, "mean_difference": -1.06, "mean_absolute_difference_as_percent_of_the_mean_size": 13.9, "mean_absolute_difference_in_changes_between_members_as_percent_of_their_mean_size": 100.0}, "HSE06 against r²SCAN": {"on_each_member's_sign": {"agree": 4, "disagree": 0}, "on_each_pair's_order": {"agree": 3, "disagree": 2, "too_close_to_tell": 1}, "mean_difference": 0.108, "mean_absolute_difference_as_percent_of_the_mean_size": 2.7, "mean_absolute_difference_in_changes_between_members_as_percent_of_their_mean_size": 46.3}}}]}